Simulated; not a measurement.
{"formula": "SrAu8Bi3", "space_group": "P3m1", "property": "Mössbauer parameters", "of": {"nucleus": "197Au"}, "method": {"name": "r²SCAN", "program": "dft", "known_error": "Those of linear gold(I) were 11 to 38% too small, and those of square-planar gold(III) up to 1.9 mm/s off, most of all where the measured one is near zero."}, "notes": ["Spin–orbit coupling is left out, which can move the gradients at and beside Au and Bi. In our tests it moved some heavy elements' by next to nothing, and Bi's in Bi₂Se₃ by over half.", "Where the asymmetry is near 1, the signs and Vzz's axis say little."], "caution": "The crystal's structure or ground state is in some doubt; see the notes after the results.", "structure": {"cell": {"a": 5.717, "c": 9.331}, "sites": [["Sr", "1a", 0, 0, 0], ["Au", "1b", "1/3", "2/3", 0.066], ["Au", "1b", "1/3", "2/3", 0.5688], ["Au", "3d", 0.165, 0.835, 0.3147], ["Au", "3d", 0.5023, 0.4977, 0.821], ["Bi", "1a", 0, 0, 0.599], ["Bi", "1c", "2/3", "1/3", 0.1529], ["Bi", "1c", "2/3", "1/3", 0.534]], "relaxed_in": "r²SCAN", "starting_structure": "a calculated one from the Alexandria database"}, "values": {"sites": {"Au1": {"isomer_shift_mm_per_s": null, "quadrupole_splitting_mm_per_s": -2.21, "Vzz_1e21_V_per_m2": -20.9, "asymmetry": 0, "Vzz_axis": "along c"}, "Au2": {"isomer_shift_mm_per_s": null, "quadrupole_splitting_mm_per_s": -2.03, "Vzz_1e21_V_per_m2": -19.1, "asymmetry": 0, "Vzz_axis": "along c"}, "Au3": {"isomer_shift_mm_per_s": null, "quadrupole_splitting_mm_per_s": -2.07, "Vzz_1e21_V_per_m2": -19.5, "asymmetry": 0.08, "Vzz_axis": "at right angles to c"}, "Au4": {"isomer_shift_mm_per_s": null, "quadrupole_splitting_mm_per_s": -2.48, "Vzz_1e21_V_per_m2": -21.1, "asymmetry": 0.82, "Vzz_axis": "at 30° to its shortest bond (to Au)"}}}, "ground_state": {"method": "r²SCAN", "program": "dft", "energy_above_hull_meV_per_atom": 53, "magnetic_order": "none"}, "notes_on_the_results": {"notes": ["The parameters are for atoms at rest. Velocities are for the γ ray of 77.3 keV. The splitting has the sign of eQVzz, for the ground level's tabulated quadrupole moment Q of +547 mb (Stone, IAEA, INDC(NDS)-0833, 2021). A site's number counts its element's sites in the structure's order.", "At Au1 the isomer shift comes out as +1.26 mm/s.", "At Au2 the isomer shift comes out as +0.59 mm/s.", "At Au3 the isomer shift comes out as +0.56 mm/s.", "At Au4 the isomer shift comes out as +1.38 mm/s.", "By Löwdin's projections in the DFT code, Au1's d orbitals hold 9.73 electrons, and dxy + dx²−y² − (dxz + dyz)/2 − dz² is +0.03, with z along the axis of Vzz; Au3's d orbitals hold 9.74 electrons, and dxy + dx²−y² − (dxz + dyz)/2 − dz² is +0.02, with z along the axis of Vzz; Au4's d orbitals hold 9.73 electrons, and dxy + dx²−y² − (dxz + dyz)/2 − dz² is +0.02, with z along the axis of Vzz. These counts move charge from anions to cations, so they compare only between sites with like neighbours, and to about 0.03 electron. A positive imbalance makes Vzz more positive, but uneven p orbitals, which aren't counted, often outweigh it.", "The isomer shift is against a source in Pt, from the density at the nucleus by a straight line that is fitted to the measured shifts of 12 sites. It misses those by nearly a fifth of their range, so the shift isn't given as a value.", "The remaining notes are on the crystal's structure and ground state.", "Another structure of this formula, one from Alexandria in space group R3m, lies 16 meV per atom below the crystal.", "Spin–orbit coupling takes the ground state's density of states at the Fermi level from 0.21 to 0.27 per eV per atom."]}, "run_times": {"this_property": ["r²SCAN single point with electric field gradients (12 atoms, 847 k-points): 3.8 min on 4 vCPUs (Intel Xeon).", "r²SCAN single point with electric field gradients on a coarser k-mesh as a check (12 atoms, 450 k-points): 60 s on 4 vCPUs (Intel Xeon).", "r²SCAN single point (12 atoms, 450 k-points): 2.2 min on 4 vCPUs (Intel Xeon).", "Together these used 28 vCPU-minutes."]}}